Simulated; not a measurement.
{"film": "amorphous In–Mg oxide (In:Mg = 5:1)", "atoms_in_a_cell": {"In": 50, "Mg": 10, "O": 85}, "method": "Plane-wave PAW calculations in our DFT code, on periodic amorphous cells of 52 to 72 metal atoms, which a learned potential quenched and r²SCAN relaxed. The other methods are single points there, and the nuclei are at rest. DD-PBE0 has 1/ε∞ of exact exchange, and HISS is a double range-separated hybrid. DD-RSH-CAM has Thomas and Fermi's range here, counting any filled outer d shells, which isn't fitted to ε(q) as the published method's is. In the gaps that share is 0.254 and that range 1.26 Å⁻¹, while for ε∞ DD-PBE0's share is 1.11 over r²SCAN's ε∞ of the cell. The structures are from the one k-point (¼, ¼, ¼), and the levels and masses from a 2×2×2 mesh that includes Γ. Permittivities are by perturbation theory, with the field on a shifted 2×2×2 mesh in r²SCAN, and at that one k-point in DD-PBE0, which lowered a hybrid's ε∞ by 1% in a cell of InGaZnO₄. The middle of the smooth cutoff is at 540 eV, or 510 in the hybrids and 570 in TASK, and the ageing's trials were at 330.", "film's_making": "The film is modelled by 6 cubic and periodic cells of 145 atoms, with no surface and no hydrogen of their own. They're fully oxidised (In at +3, Mg at +2), so no cation dopes them, and they have no carriers. A learned potential cooled each from a melt, at 30 K/ps from 1,900 to 700 K, at no pressure. Its cations began mixed at random, and cells so small can't show whether they would separate. 2 more of this film's cells were dropped for beginning to crystallise. r²SCAN relaxed the cells to zero pressure, though a cube keeps a shear stress, mostly of 1 to 2 GPa, and aged them: it put a vacancy (neutral, and +2) or a proton at each O, or a hydride beside each metal atom, relaxed, undid that and relaxed again, and kept forms that were over 0.04 eV lower with no O–O or metal–metal bond. A wider search can still find lower ones. A sputtered or ALD film isn't made so, and its structure may differ.", "definitions": "The gap is from the highest filled level to the lowest empty one. The former is a localised tail state, so it isn't a Tauc gap. An edge's zero is the electrostatic potential within 0.5 Å of the O nuclei, less the free atom's, as a mean. It depends on the PAW datasets, so only changes between films in one method mean anything. Those aren't band offsets, since the zero moves with O's neighbours, as a core level does. The mass is the mean of three at the conduction band's minimum, with no carriers. The ions' part is harmonic and at fixed strain, and one soft mode can raise it greatly, so a film's is its cells' median. A metal atom is bonded to each O within 2.65 Å for In and 2.65 Å for Mg. The number of atoms that a state is spread over is the inverse of the sum of their shares' squares. Bragg strength is the mean of the three largest |⟨exp(ik·r)⟩|², and crystal-like atoms are counted by Steinhardt's q₆, each for the more ordered of the cations and the anions. A cell that passed 0.35 or 25% was dropped.", "known_errors": "The following tests are of the same methods in amorphous In–Ga–Zn oxides, and not in this film. In one cell of InGaZnO₄, Γ alone gave gaps within 0.05 eV (1.1%) of this mesh's in r²SCAN, TASK, HSE06, PBE0, DD-RSH-CAM and G₀W₀, and finer meshes raised r²SCAN's ε∞ by 0.4%. G₀W₀'s gap there, at Γ, was 21% wider from HSE06 than from r²SCAN. Before any ageing, eight cells of InGaZnO₄ that were three times as large had mean gaps at Γ 11 ± 4% narrower in r²SCAN and 7 ± 2% in HSE06 than eight of 168 atoms (with standard errors). So the gap isn't converged in size, probably since a larger cell holds a deeper tail state. In r²SCAN those cells were 1.3 ± 0.8% denser, and their mean bonds 0.1 to 0.2% longer. For ten cells drawn at random across the films, r²SCAN in VASP (at 600 eV, with its own PAW datasets) gave gaps at Γ 1.2 to 2.7% narrower than our DFT code's, and pressures of 0.8 to 1.1 GPa, which our DFT code's stiffnesses turn into 0.8 to 1.2% more volume. With harder datasets, at 750 eV and Γ alone, one of them had −0.6 GPa.", "lab_check": "Measured amorphous oxides with Sn, Si or Mg were compared with the nearest of our films, or with a mean of two. Films with W, Al, Hf or any other added cation weren't checked, nor were any masses, edges or permittivities. Four densities, of In–Si and In–Sn oxides, were 7.2% off in r²SCAN (root mean square), and their changes by 60% of the measured ones, which misses our bars of 5 and 50%. In–Si's three were 5 to 9% too high and In–Sn's 4% too low, but they were measured in different ways. With no bar set, ours were 16 and 21% denser than an ALD Sn–Zn oxide and SnO₂ from solution. The peaks of nine In–O, Sn–O and Zn–O bond lengths were 0.8% off (root mean square), within our bar of 2%. Against six measured gaps of oxides with Sn or Mg, HSE06's were 17 to 45% too narrow (31% on average), which misses our bar of 15%, r²SCAN's 63% and TASK's 36%, while DD-RSH-CAM's were on average 18% too wide. HISS's and DD-PBE0's were 12 and 15% off, either way (root mean squares). No method gave the changes from film to film better than guessing none, though the papers' ways of reading a gap differ by about as much as their films do. A measured gap is an extrapolated onset, which leaves out the tail states that set these.", "cell": 3, "structure_in_r²SCAN": {"cube's_side_Å": 12.3218, "positions_Å": ["In 0.873 2.508 7.137", "In 7.204 6.603 1.439", "In 7.585 12.297 1.407", "In 1.240 7.692 2.205", "In 8.708 10.822 10.399", "In 2.687 4.757 8.353", "In 3.069 0.159 6.307", "In 9.536 11.754 4.342", "In 10.011 3.368 7.710", "In 12.204 9.860 0.087", "In 3.121 10.944 10.754", "In 3.910 11.416 1.871", "In 6.923 6.665 10.389", "In 9.098 0.003 7.597", "In 3.282 2.945 0.007", "In 3.756 4.989 2.338", "In 11.126 0.616 1.930", "In 0.924 0.750 12.034", "In 3.425 6.526 5.791", "In 8.949 3.222 2.479", "In 9.516 6.582 8.110", "In 6.285 11.294 4.773", "In 2.129 2.189 3.372", "In 4.868 8.390 2.898", "In 3.788 7.830 8.823", "In 9.604 1.490 10.843", "In 8.070 8.087 4.832", "In 5.427 11.486 8.527", "In 0.000 4.019 1.278", "In 5.643 0.835 11.362", "In 3.243 1.695 9.334", "In 9.547 5.296 5.074", "In 5.638 1.955 2.675", "In 0.730 5.093 4.465", "In 9.298 9.551 1.672", "In 1.938 9.031 5.084", "In 5.971 9.646 12.093", "In 6.959 2.973 9.130", "In 0.720 8.515 9.259", "In 7.537 9.118 7.873", "In 9.799 4.548 11.211", "In 11.216 8.581 4.061", "In 3.594 7.345 0.038", "In 9.668 8.167 11.116", "In 7.480 2.235 5.871", "In 6.487 5.388 7.473", "In 6.421 5.149 4.025", "In 12.319 11.401 6.059", "In 11.217 2.452 4.617", "In 0.097 12.067 9.159", "Mg 10.206 6.086 2.156", "Mg 4.722 9.344 6.348", "Mg 4.610 4.827 10.827", "Mg 0.238 6.614 11.923", "Mg 0.217 5.931 7.655", "Mg 4.445 3.166 5.769", "Mg 0.264 3.375 10.290", "Mg 10.750 9.247 7.411", "Mg 6.905 3.659 0.151", "Mg 1.101 11.323 3.118", "O 9.327 6.339 10.242", "O 7.987 0.162 5.703", "O 6.812 0.348 3.374", "O 4.704 6.940 10.577", "O 3.226 0.804 11.427", "O 4.902 11.442 6.372", "O 10.110 4.202 1.026", "O 7.319 10.227 1.219", "O 7.481 5.975 5.646", "O 0.294 11.597 1.220", "O 3.506 5.138 0.171", "O 2.402 0.315 2.438", "O 9.469 11.674 2.127", "O 11.521 7.513 8.180", "O 7.469 8.725 10.930", "O 11.473 9.009 1.998", "O 3.612 1.613 4.870", "O 5.331 11.123 10.658", "O 4.304 4.975 4.633", "O 0.042 2.222 2.556", "O 6.058 4.804 9.542", "O 5.532 7.881 0.868", "O 11.136 4.504 3.833", "O 6.729 9.457 5.766", "O 2.873 8.479 6.929", "O 7.429 2.258 1.457", "O 11.098 1.280 12.245", "O 8.362 1.894 7.934", "O 7.389 5.490 12.040", "O 7.540 11.189 8.528", "O 10.013 10.097 11.989", "O 9.765 1.581 3.398", "O 8.410 5.105 3.046", "O 0.624 4.101 8.447", "O 9.859 7.056 3.975", "O 1.109 0.427 7.232", "O 3.142 3.668 10.110", "O 5.431 0.366 1.069", "O 0.919 2.934 5.082", "O 0.938 11.184 10.968", "O 1.765 4.360 2.791", "O 9.132 7.490 1.011", "O 1.617 7.941 0.155", "O 5.859 4.906 2.013", "O 6.688 7.377 3.366", "O 8.165 3.035 10.980", "O 4.089 8.207 4.801", "O 6.038 3.318 7.030", "O 3.825 2.793 2.099", "O 3.360 12.021 8.647", "O 5.553 1.332 9.306", "O 5.349 9.277 8.237", "O 9.165 8.187 6.666", "O 9.240 9.669 3.886", "O 10.774 5.266 6.836", "O 8.436 4.649 8.179", "O 11.807 8.234 11.050", "O 3.854 10.038 0.302", "O 5.290 2.936 11.720", "O 10.203 12.265 9.482", "O 6.239 3.023 4.368", "O 3.044 2.766 7.422", "O 9.201 3.284 5.467", "O 1.867 6.629 8.996", "O 4.379 5.992 7.590", "O 0.957 1.503 9.844", "O 1.234 2.803 0.005", "O 11.685 12.055 4.076", "O 10.250 11.123 6.414", "O 7.304 7.121 8.390", "O 1.692 5.497 6.306", "O 3.325 7.058 2.249", "O 2.609 9.136 9.934", "O 11.939 4.861 11.428", "O 9.418 9.268 9.135", "O 10.609 3.076 9.777", "O 12.320 10.268 8.221", "O 1.926 11.171 5.148", "O 4.977 10.413 3.323", "O 12.159 9.311 5.690", "O 0.775 7.216 4.220", "O 12.141 6.165 1.535", "O 11.169 1.899 6.732", "O 7.901 0.166 11.495", "O 1.875 9.528 3.012"], "greatest_shear_stress_from_being_held_cubic_GPa": 1.8}, "network_in_r²SCAN": {"percent_of_atoms_by_their_number_of_bonds": {"In": {"4": 4, "5": 32, "6": 64}, "Mg": {"4": 10, "5": 70, "6": 20}, "O": {"3": 13, "4": 85, "5": 2}}, "bonds'_quartiles_Å": {"In–O": [2.117, 2.172, 2.229], "Mg–O": [1.997, 2.048, 2.16]}, "percent_of_linked_polyhedra_that_share": {"a corner": 69, "an edge": 29, "a face": 2}, "radius_of_a_cell's_widest_void_to_the_nuclei_Å": 2.3, "Bragg_strength": 0.26, "percent_of_crystal-like_atoms": 6, "mean_Bader_charges_e": {"In": 1.92, "Mg": 1.75, "O": -1.34}}, "edge_states_in_HSE06": {"highest_filled": {"atoms_that_it_is_spread_over": 8, "percent_on": {"In": 6, "Mg": 1, "O": 94}}, "lowest_empty": {"atoms_that_it_is_spread_over": 134, "percent_on": {"In": 43, "Mg": 4, "O": 53}}}, "warnings_on_these_values": ["permittivities: soft_polar_mode", "DD-PBE0's ε∞: coarse_field_mesh"], "values": {"gap, in eV": {"r²SCAN": 1.24, "TASK": 2.14, "HSE06": 2.15, "HISS": 3.07, "DD-PBE0": 2.88, "DD-RSH-CAM": 3.57}, "valence edge against a reference at the O atoms, in eV": {"r²SCAN": -10.58, "TASK": -11.14, "HSE06": -11.26, "HISS": -12.3, "DD-PBE0": -11.7, "DD-RSH-CAM": -12.43}, "conduction edge against a reference at the O atoms, in eV": {"r²SCAN": -9.33, "TASK": -8.99, "HSE06": -9.11, "HISS": -9.23, "DD-PBE0": -8.82, "DD-RSH-CAM": -8.86}, "electron's effective mass, in m₀": {"r²SCAN": 0.209, "TASK": 0.259, "HSE06": 0.227}, "optical permittivity ε∞": {"r²SCAN": 4.4, "DD-PBE0": 3.98}, "ions' part of the static permittivity": {"r²SCAN": 11.4}, "density, in g/cm³": {"r²SCAN": 6.52}, "mean In–O bond, in Å": {"r²SCAN": 2.188}, "mean Mg–O bond, in Å": {"r²SCAN": 2.089}, "mean number of bonds of In": {"r²SCAN": 5.6}, "mean number of bonds of Mg": {"r²SCAN": 5.1}, "mean number of bonds of O": {"r²SCAN": 3.89}}, "ageing_in_r²SCAN": {"trials": 1020, "distinct_lower_forms_found,_summed_over_their_rounds": 18, "lower_forms_taken": 4, "each_cell's_fall_in_energy_eV": [0.84], "like_trials_afterwards_at_random_sites": 24, "falls_of_over_0.04_eV_in_those": []}, "note_on_the_runs": "A run of the ageing, or of its test, holds up to about 50 relaxations, of which only the longest gives the steps and atoms below. A figure in a warning there is one run's.", "run_times": ["anneals by molecular dynamics, and relaxations with a learned potential, and not DFT, 3 runs (145 atoms): 120 to 794 s each on one shared H100.", "r²SCAN relaxation of the atoms and the volume, in our DFT code, 4 runs (145 atoms): 23 to 59 s each on 16 vCPUs (AMD EPYC, Intel Xeon).", "rough r²SCAN relaxations that age the cell, in our DFT code, 341 runs (144 to 146 atoms): 81 to 1,153 s each on 8 vCPUs (AMD EPYC, Intel Xeon).", "r²SCAN relaxations of the ageing's lower forms, in our DFT code, 3 runs (145 atoms): 90 to 176 s each on 16 vCPUs (AMD EPYC, Intel Xeon).", "permittivities by perturbation theory, in r²SCAN and then DD-PBE0, in our DFT code (145 atoms): 68 s on one H100.", "single points in r²SCAN, TASK, HSE06, HISS, DD-PBE0, DD-RSH-CAM, with the search for lower states, in our DFT code (145 atoms): 144 s on one H100.", "effective masses by perturbation theory, in r²SCAN, TASK and HSE06, in our DFT code (145 atoms): 19 s on one H100.", "r²SCAN relaxations that test the cell's ageing, in our DFT code (144 atoms): 969 s on 16 vCPUs (AMD EPYC)."]}